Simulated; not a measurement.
{"material": "amorphous SiO₂/largely crystalline HfO₂ with an oxide layer of 75% Y and 25% Nb", "family": "dipole layers between amorphous silica and largely crystalline hafnia", "design": {"dopant": "Nb", "codopant": "Y", "share": 75}, "added_cations_1e14_per_cm2": {"Nb": 1.81, "Y": 5.44}, "method": "Learned potentials made this structure. NEP89 quenched the two films, and PET-MAD relaxed them, and then, with every mass set to 25 u, melted the middle of the stack at 5000 K, held it at 3200 K for 4.5 ps, cooled it to 1400 K in 9 ps and then to 100 K, and relaxed it. r²SCAN at 500 eV (PAW, Γ point, dipole correction) then relaxed it for up to 12 steps, towards 0.12 eV/Å. Atoms tagged 0 stayed where the potentials put them, and those tagged 2 moved as one body. The undoped stacks' and crystalline oxides' values were calculated beforehand in the DFT code, with the same PAW files. A threshold shift is the vacuum step of a blank, which is the same stack with a layer of HfO₂, less this stack's.", "check_against_measurements": "This method missed its check: for six elements, differences between mean shifts were 0.32 V off, where 0.25 was allowed and predicting no change gives 0.44. That supports a large change's direction, and not its size. The other quantities are unchecked. No measured shift was compared for Nb. Measured with Y alone, in other stacks: −0.14 V for 0.1 nm of its oxide, and −0.22 V for 0.7 nm (Zheng et al., IEEE Transactions on Electron Devices, 2022).", "limits": "There is no silicon channel, gate metal or fixed charge, and the layer was put at the interface by hand. The potentials have no explicit long-range electrostatics. PET-MAD's energies favour large dipoles more than r²SCAN's do, so it probably exaggerates differences between layers. The slab's free faces can set its gap. The melt's height is fixed by an assumed volume for each oxide, which the added thickness mostly repeats.", "note": "This is one small glass. Its step scatters from glass to glass by 0.6 to 1.2 V, depending on the layer, so only the mean of many is a prediction. A state's shares are as the DFT code divides it among the atoms, and another division would give other shares.", "zero_of_the_shifts": "The blank only adds HfO₂ to HfO₂, which should shift nothing, yet its vacuum step lies 0.26 ± 0.05 V from that of the stack with no layer, for an unknown cause. So the zero of these shifts is unsure by about that much, and those from the blank were mostly more negative than the measured ones.", "threshold_shift_of_all_cells_V": {"mean": -0.374, "standard_error": 0.071, "cells": 128, "mean_from_the_stack_with_no_layer": -0.109}, "r2SCAN": {"vacuum_step_hafnia_less_silica_eV": -1.644, "slab_gap_eV": 3.526, "highest_filled_state_shares": {"Si": 0.03, "O": 0.96, "Hf": 0.0, "Nb": 0.0, "Y": 0.01}, "lowest_empty_state_shares": {"Si": 0.01, "O": 0.34, "Hf": 0.03, "Nb": 0.58, "Y": 0.05}, "threshold_shift_V": -0.134, "largest_force_left_eV_per_angstrom": 0.26, "dopants": {"Nb": {"effective_coordination_number": 4.22, "oxygen_bond_angstrom": 1.906, "share_of_its_oxygens_on_Si": 0.3, "share_of_its_oxygens_on_Hf": 0.4}, "Y": {"effective_coordination_number": 5.47, "oxygen_bond_angstrom": 2.274, "share_of_its_oxygens_on_Si": 0.41, "share_of_its_oxygens_on_Hf": 0.48}}, "Si_O_Si_bridges": 42, "oxygens_on_one_Si": 12, "O_O_bonds": 0}, "structure_from_the_learned_potentials": {"cell_angstrom": [10.5, 10.5, 29.0], "elements": "Si O O Si O O O O O O O O O O Si O O O O Si O Si O Si O O O Si O O Si O Si Si O O O O O Si O O Si Si Si Si Si O O O O O O Si Si O O O Si Si Si Si O O O O O O Si Si O O O O O Hf O O Hf Hf O O O Hf Hf O Hf O Hf O O Hf O O O O O O O O O O Hf Hf O Hf O Hf Hf Hf O O Hf O O O O O O O O Hf O O O O O O Hf O O Hf O Hf Hf O Hf O Hf Hf Hf O O O O O Nb O Y O Y O O O Y Y Y Y O Nb O O O O O O", "tags": "0110000011001011011111110101001001100110111010111110011011000011000001101222211212122212221112222212212111211111211122111211212112221111222121221111111111111111111111", "positions_angstrom": [[5.218, 5.362, 7.774], [1.151, 5.06, 11.818], [8.198, 4.811, 9.745], [4.324, 3.213, 5.885], [1.137, 1.319, 5.701], [6.629, 0.207, 5.904], [0.399, 10.289, 7.855], [4.559, 6.758, 7.215], [2.619, 4.142, 9.854], [3.196, 3.962, 12.665], [2.836, 3.386, 5.244], [2.194, 7.564, 6.431], [0.678, 8.595, 9.964], [7.838, 1.337, 8.021], [1.536, 3.095, 9.156], [10.335, 6.195, 9.807], [4.456, 1.588, 6.014], [8.918, 9.587, 9.077], [9.181, 5.55, 12.097], [2.621, 0.843, 14.158], [5.336, 5.493, 9.335], [4.44, 9.783, 9.228], [3.506, 0.052, 10.341], [7.7, 10.125, 12.016], [0.028, 6.51, 5.283], [9.627, 9.799, 14.827], [10.154, 7.907, 7.436], [0.006, 6.145, 11.431], [5.563, 3.87, 5.009], [4.366, 4.037, 7.308], [8.979, 2.133, 11.874], [4.326, 9.26, 6.063], [7.028, 4.199, 5.711], [9.604, 4.99, 8.938], [0.449, 7.524, 12.169], [3.38, 8.829, 8.427], [7.637, 2.713, 5.919], [5.477, 8.837, 9.941], [2.758, 1.235, 12.583], [1.472, 2.885, 5.98], [3.506, 6.157, 11.599], [0.342, 10.317, 16.911], [0.13, 8.962, 11.469], [0.607, 7.782, 6.113], [2.688, 4.739, 11.343], [0.201, 0.11, 6.234], [0.574, 9.507, 15.488], [6.631, 5.665, 11.882], [1.877, 1.989, 15.02], [9.072, 9.236, 11.74], [6.884, 3.666, 16.306], [1.792, 2.91, 7.571], [9.182, 0.542, 5.922], [7.88, 4.844, 11.376], [8.266, 0.553, 9.416], [9.522, 5.233, 7.332], [7.152, 0.171, 10.553], [1.647, 1.793, 10.114], [10.381, 8.952, 8.668], [7.81, 1.194, 6.419], [5.103, 0.162, 6.456], [3.623, 8.076, 7.002], [0.045, 3.708, 9.24], [9.213, 1.553, 10.341], [5.194, 0.178, 8.063], [0.514, 9.245, 5.399], [6.644, 5.122, 7.006], [0.252, 3.848, 5.507], [9.777, 5.136, 5.745], [2.252, 0.686, 11.133], [10.286, 2.653, 12.613], [8.309, 4.967, 5.023], [0.183, 9.703, 20.182], [5.508, 8.486, 22.166], [5.509, 5.767, 21.982], [2.011, 7.022, 23.563], [2.01, 5.768, 21.982], [8.814, 9.754, 18.284], [8.996, 0.695, 19.751], [5.506, 1.766, 23.555], [7.191, 8.938, 16.492], [3.756, 0.473, 23.92], [2.417, 1.547, 18.054], [7.257, 9.604, 22.452], [0.258, 4.359, 22.469], [2.005, 3.242, 22.173], [5.672, 0.424, 19.877], [7.254, 2.914, 23.989], [9.005, 1.766, 23.558], [9.007, 3.245, 22.176], [8.765, 1.725, 17.578], [2.142, 5.546, 19.797], [7.359, 9.767, 20.32], [7.257, 8.168, 23.985], [2.001, 0.518, 21.968], [9.012, 5.773, 21.988], [9.004, 0.52, 21.969], [2.01, 8.488, 22.165], [7.291, 1.785, 19.779], [0.255, 2.913, 23.991], [5.506, 0.516, 21.968], [5.584, 4.254, 18.529], [3.757, 4.356, 22.462], [1.878, 0.431, 19.767], [0.27, 4.88, 20.354], [7.257, 8.286, 18.569], [3.759, 8.17, 23.984], [3.866, 8.204, 18.048], [7.348, 3.231, 18.253], [1.498, 5.997, 16.568], [9.162, 7.269, 18.57], [3.749, 10.482, 20.36], [5.508, 7.02, 23.564], [7.306, 4.474, 20.315], [3.426, 6.71, 16.721], [0.238, 1.742, 19.597], [7.254, 0.472, 23.924], [3.761, 5.725, 23.936], [1.986, 4.535, 18.008], [0.397, 4.431, 15.896], [3.769, 4.527, 20.404], [3.758, 9.605, 22.448], [4.314, 2.93, 16.118], [6.893, 0.826, 15.351], [7.259, 5.725, 23.942], [4.088, 9.83, 16.673], [9.009, 8.491, 22.174], [7.172, 6.959, 20.093], [0.213, 8.637, 18.268], [5.508, 3.241, 22.17], [0.266, 5.726, 23.945], [2.004, 1.766, 23.556], [2.274, 5.733, 14.571], [5.494, 5.753, 19.862], [8.914, 5.678, 19.852], [7.802, 3.303, 11.898], [0.259, 9.607, 22.45], [0.253, 0.472, 23.925], [9.011, 7.023, 23.57], [8.454, 0.028, 16.309], [7.257, 4.359, 22.467], [4.522, 7.596, 13.879], [3.755, 2.914, 23.985], [0.262, 8.169, 23.984], [8.219, 0.989, 12.769], [0.689, 7.975, 16.155], [3.867, 5.927, 13.618], [9.031, 4.303, 18.345], [5.073, 5.092, 16.667], [6.621, 9.374, 12.909], [5.414, 6.973, 10.776], [1.22, 6.88, 18.472], [3.724, 6.966, 19.679], [5.156, 4.893, 14.43], [0.357, 2.98, 17.65], [5.64, 9.442, 14.846], [1.118, 3.707, 13.885], [5.99, 2.658, 14.643], [4.204, 0.805, 14.649], [3.889, 1.277, 16.905], [2.176, 9.279, 18.611], [1.08, 10.219, 11.745], [5.761, 6.867, 17.936], [1.852, 9.926, 14.56], [5.458, 9.238, 18.818], [5.27, 1.434, 18.135]]}, "structure_after_r2SCAN": {"cell_angstrom": [10.5, 10.5, 29.0], "elements": "Si O O Si O O O O O O O O O O Si O O O O Si O Si O Si O O O Si O O Si O Si Si O O O O O Si O O Si Si Si Si Si O O O O O O Si Si O O O Si Si Si Si O O O O O O Si Si O O O O O Hf O O Hf Hf O O O Hf Hf O Hf O Hf O O Hf O O O O O O O O O O Hf Hf O Hf O Hf Hf Hf O O Hf O O O O O O O O Hf O O O O O O Hf O O Hf O Hf Hf O Hf O Hf Hf Hf O O O O O Nb O Y O Y O O O Y Y Y Y O Nb O O O O O O", "tags": "0110000011001011011111110101001001100110111010111110011011000011000001101222211212122212221112222212212111211111211122111211212112221111222121221111111111111111111111", "positions_angstrom": [[5.218, 5.362, 7.774], [1.35, 4.945, 11.87], [8.244, 4.71, 9.74], [4.324, 3.213, 5.885], [1.137, 1.319, 5.701], [6.629, 0.207, 5.904], [0.399, 10.289, 7.855], [4.559, 6.758, 7.215], [2.554, 4.325, 9.648], [3.598, 3.702, 12.098], [2.836, 3.386, 5.244], [2.194, 7.564, 6.431], [0.742, 8.518, 9.895], [7.838, 1.337, 8.021], [1.571, 3.111, 9.144], [10.434, 6.05, 9.837], [4.456, 1.588, 6.014], [8.89, 9.518, 9.024], [9.238, 5.453, 12.076], [3.149, 0.302, 14.077], [5.381, 5.554, 9.329], [4.487, 9.738, 9.194], [3.638, 0.025, 10.344], [7.841, 9.933, 11.851], [0.028, 6.51, 5.283], [10.35, 9.026, 14.528], [10.154, 7.907, 7.436], [0.137, 5.982, 11.463], [5.563, 3.87, 5.009], [4.366, 4.037, 7.308], [9.232, 1.921, 11.824], [4.326, 9.26, 6.063], [7.028, 4.199, 5.711], [9.65, 4.914, 8.928], [0.592, 7.4, 12.121], [3.38, 8.829, 8.427], [7.637, 2.713, 5.919], [5.561, 8.784, 9.831], [2.939, 1.098, 12.622], [1.472, 2.885, 5.98], [3.735, 6.102, 11.527], [1.168, 9.521, 16.602], [0.314, 8.845, 11.431], [0.607, 7.782, 6.113], [2.858, 4.792, 11.153], [0.201, 0.11, 6.234], [1.312, 8.731, 15.174], [6.592, 5.252, 11.801], [2.392, 1.342, 15.077], [9.249, 9.14, 11.617], [7.798, 2.913, 15.962], [1.792, 2.91, 7.571], [9.182, 0.542, 5.922], [7.994, 4.632, 11.364], [8.315, 0.509, 9.355], [9.522, 5.233, 7.332], [7.219, 0.155, 10.513], [1.838, 1.87, 10.182], [10.381, 8.952, 8.668], [7.81, 1.194, 6.419], [5.103, 0.162, 6.456], [3.623, 8.076, 7.002], [0.022, 3.58, 9.233], [9.382, 1.372, 10.289], [5.194, 0.178, 8.063], [0.514, 9.245, 5.399], [6.644, 5.122, 7.006], [0.252, 3.848, 5.507], [9.777, 5.136, 5.745], [2.391, 0.654, 11.118], [10.549, 2.331, 12.592], [8.309, 4.967, 5.023], [1.072, 8.901, 19.851], [6.427, 7.671, 21.826], [6.428, 4.952, 21.642], [2.931, 6.207, 23.224], [2.93, 4.953, 21.642], [9.66, 8.934, 17.95], [9.908, -0.121, 19.426], [6.425, 0.951, 23.215], [7.993, 8.073, 16.174], [4.676, -0.342, 23.58], [3.384, 0.777, 17.796], [8.176, 8.789, 22.112], [1.178, 3.544, 22.129], [2.925, 2.426, 21.833], [6.598, -0.395, 19.546], [8.174, 2.099, 23.649], [9.924, 0.951, 23.218], [9.927, 2.43, 21.837], [9.602, 0.911, 17.187], [3.047, 4.709, 19.442], [8.273, 8.944, 20.0], [8.176, 7.353, 23.646], [2.921, -0.297, 21.628], [9.931, 4.958, 21.648], [9.924, -0.296, 21.629], [2.929, 7.673, 21.825], [8.226, 0.97, 19.47], [1.175, 2.098, 23.651], [6.426, -0.3, 21.628], [6.482, 3.449, 18.162], [4.677, 3.541, 22.122], [2.786, -0.361, 19.444], [1.187, 4.055, 20.024], [8.153, 7.431, 18.254], [4.679, 7.355, 23.644], [4.735, 7.412, 17.815], [8.24, 2.411, 17.917], [2.386, 5.235, 16.261], [10.079, 6.448, 18.256], [4.667, 9.651, 20.011], [6.428, 6.205, 23.224], [8.21, 3.639, 19.975], [4.326, 5.974, 16.478], [1.131, 0.914, 19.187], [8.174, -0.343, 23.585], [4.68, 4.91, 23.597], [2.866, 3.733, 17.634], [1.15, 3.792, 15.582], [4.672, 3.684, 20.054], [4.678, 8.79, 22.108], [5.201, 2.176, 15.86], [7.526, -0.027, 15.186], [8.178, 4.91, 23.602], [4.939, 9.059, 16.405], [9.928, 7.676, 21.834], [8.089, 6.114, 19.774], [1.092, 7.846, 17.946], [6.428, 2.426, 21.83], [1.185, 4.911, 23.605], [2.924, 0.951, 23.216], [3.293, 4.807, 14.411], [6.404, 4.92, 19.516], [9.833, 4.827, 19.501], [8.081, 3.101, 11.908], [1.179, 8.792, 22.11], [1.172, -0.343, 23.585], [9.93, 6.208, 23.23], [9.186, -0.786, 16.024], [8.177, 3.544, 22.127], [5.27, 6.792, 13.709], [4.675, 2.099, 23.646], [1.182, 7.354, 23.644], [8.349, 0.784, 12.705], [1.526, 7.199, 15.796], [4.766, 5.104, 13.234], [9.928, 3.464, 18.008], [5.963, 4.323, 16.308], [6.81, 8.969, 12.577], [5.616, 7.012, 10.825], [2.143, 6.112, 18.176], [4.633, 6.147, 19.405], [5.962, 3.967, 14.057], [1.289, 2.112, 17.155], [6.296, 8.62, 14.691], [1.811, 3.09, 13.629], [6.932, 1.896, 14.326], [4.741, 0.155, 14.407], [4.827, 0.532, 16.631], [3.042, 8.498, 18.292], [1.236, 10.138, 11.673], [6.663, 6.039, 17.642], [2.492, 9.301, 14.203], [6.376, 8.419, 18.506], [6.268, 0.641, 17.812]]}, "run_times": ["melt and quench of 2 cells with the learned potential PET-MAD, 64 runs (166 atoms): 2,129 to 5,341 s each on 4 vCPUs (AMD EPYC, Intel Xeon).", "r²SCAN relaxation, 128 runs (166 atoms): 112 to 781 s each on 16 vCPUs (AMD EPYC, Intel Xeon).", "HSE06 single point, 4 runs (166 atoms): 390 to 720 s each on 16 vCPUs (AMD EPYC, Intel Xeon)."]}